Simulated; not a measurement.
{"formula": "Ba2IrPd3Sb4", "space_group": "P-4m2", "property": "Bader charges", "method": {"name": "r²SCAN, with Bader's analysis of the density", "program": "our DFT code", "known_error": "In our tests on over 100 crystals, our DFT code's and VASP's mean charges of an element differed by 0.01 e in the median, and by about 0.3 e at most, in perchlorates, where our DFT code's match a calculation with all the electrons."}, "notes": ["Sites are numbered by element in the order of the structure's list, and are given only where an element's atoms differ by 0.05 e or more.", "A Bader charge is not an oxidation state: in a salt it's usually smaller, and in an alloy it also counts how the atoms share the space.", "Our own script averages the atoms' charges, and gives any maximum of the density on a bond between two like atoms of a non-metal or metalloid to those atoms.", "Electrons between the atoms, as in an electride, count as an atom's unless the density has a maximum there.", "The values leave out spin–orbit coupling."], "structure": {"cell": {"a": 4.751, "c": 10.766}, "sites": [["Ba", "2g", 0, 0.5, 0.2468], ["Ir", "1a", 0, 0, 0], ["Pd", "1b", 0.5, 0.5, 0], ["Pd", "2g", 0, 0.5, 0.6264], ["Sb", "1c", 0.5, 0.5, 0.5], ["Sb", "1d", 0, 0, 0.5], ["Sb", "2g", 0, 0.5, 0.8824]], "relaxed_in": "r²SCAN", "starting_structure": "a calculated one from the Alexandria database"}, "values": {"mean_charges_e": {"Ba": 1.3, "Ir": -0.92, "Pd": -0.6, "Sb": 0.03}, "charges_of_unlike_sites_e": {"Pd1": -0.48, "Pd2": -0.66, "Sb1": -0.02, "Sb2": -0.03, "Sb3": 0.08}, "mean_basin_volumes_Å3": {"Ba": 25.6, "Ir": 25.2, "Pd": 22.0, "Sb": 25.1}}, "ground_state": {"method": "r²SCAN", "program": "our DFT code", "energy_above_hull_meV_per_atom": 42, "magnetic_order": "none"}, "run_times": {"this_property": ["Our DFT code, r²SCAN single point with Bader charges (10 atoms, 384 k-points): 37 s on 4 vCPUs (AMD EPYC)."]}}